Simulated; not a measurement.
{"formula": "K2AgIn3Se6", "space_group": "C2/c", "property": "the gap and the moments in a hybrid functional", "method": {"name": "a hybrid functional, starting from the crystal as relaxed in r²SCAN+rVV10", "program": "dft", "settings": {"hybrid": "PBE0"}, "run_in": "PBE0", "as_run": ["The DFT code calculated the crystal as relaxed in r²SCAN+rVV10, with no atom moved, in PBE0, which has 25% exact exchange at every range, with the rest of exchange and correlation from PBE."], "in_general": "Bands and any moments are made self-consistent in the hybrid from the ground state's magnetic order, with atoms held and without spin–orbit coupling. The less a crystal screens, the more exact exchange it needs. In our tests against 125 nonmagnetic solids' measured gaps, HSE06 was mostly nearer where PBE0 gave under 5 eV, which averaged 0.5 too wide. PBE0 was nearer above. Beyond 6.5 eV both fell short. The DFT code gives the levels and the moments, and our own scripts find the band edges among them."}, "notes": ["The DFT code calculated the crystal as relaxed in r²SCAN+rVV10, with no atom moved, in PBE0, which has 25% exact exchange at every range, with the rest of exchange and correlation from PBE."], "values": {"band_gap_by_PBE0_in_eV": 2.76}, "structure": {"cell": {"a": 11.674, "b": 11.668, "c": 21.268, "beta": 98.1}, "sites": [["K", "8f", 0.07, 0.1775, 0.0837], ["K", "8f", 0.1545, 0.4504, 0.4163], ["Ag", "4e", 0, 0.0628, 0.25], ["Ag", "4e", 0, 0.5667, 0.25], ["In", "8f", 0.0355, 0.1845, 0.8901], ["In", "8f", 0.2132, 0.4364, 0.6107], ["In", "8f", 0.247, 0.186, 0.75], ["Se", "8f", 0.046, 0.3345, 0.5375], ["Se", "8f", 0.0995, 0.4258, 0.1743], ["Se", "8f", 0.118, 0.0531, 0.6736], ["Se", "8f", 0.1396, 0.2018, 0.3262], ["Se", "8f", 0.1565, 0.0363, 0.9628], ["Se", "8f", 0.1563, 0.317, 0.8267]], "relaxed_in": "r²SCAN+rVV10", "starting_structure": "a calculated one from the Materials Project"}, "notes_on_the_results": {"notes": ["Band gap (PBE0): 2.76 eV, direct, at Γ. r²SCAN+rVV10's own gap is 1.58 eV, and direct."]}, "run_times": {"this_calculation": ["PBE0 single point (48 atoms, 4 k-points): 44 s on 32 vCPUs (AMD EPYC)."]}}